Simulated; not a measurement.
{"formula": "Sc4Co2Ni", "space_group": "R-3m", "property": "magnetic ground state among collinear orders", "method": {"name": "r²SCAN", "program": "dft", "known_error": "On metals of V to Ni other than oxides and halides in our tests, it told rightly whether a magnet has a net moment or is an antiferromagnet in 82 of 96, made strong magnets' net moments 14% too large on average, and gave moments to 13 of 22 that have no magnetic order. Its competing phases and elements may have used any of our builds. Put on one zero, their energies agreed within 0.13 meV per atom in nine of ten, but about one magnetic run in fifty ended in another state."}, "notes": ["The moments are spins alone, and a site's is that within a sphere whose radius is about 0.4 of its atom's shortest bond.", "r²SCAN puts the magnetic metals Cr, Fe and Co too low in energy beside many of their compounds, so one that has been made can seem unstable, most of all where that element is among its competing phases.", "Plain r²SCAN's moments in the antiferromagnetic metals that we tested were about right where the measured ones are large, but 1 to 2 μB too high where those are about 2 μB or less. Plain r²SCAN also gives moments, small or large, to many metals that have no magnetic order."], "caution": "Some of these results are doubtful; see the notes after them.", "structure": {"cell": {"a": 4.393, "c": 21.44}, "sites": [["Sc", "6c", 0, 0, 0.1271], ["Sc", "6c", 0, 0, 0.3785], ["Co", "6c", 0, 0, 0.2541], ["Ni", "3a", 0, 0, 0]], "relaxed_in": "r²SCAN", "starting_structure": "a calculated one from the Alexandria database"}, "values": {"magnetic_order": "antiferromagnetic", "kind_of_order_is_decided_in_this_method": true, "net_moment_μB_per_formula_unit": 0.0, "site_moments_μB": {"Co": [0.74, -0.74], "Ni": [0.18, -0.18]}, "list_of_orders": [{"order": "spins opposed in 2/3 of the Co–Co pairs at 4.23 Å and 1/3 at 4.51 Å", "energy_meV_per_magnetic_atom": -8.8}, {"order": "the ground state's order (spins opposed in 2/3 of the Co–Co pairs at 4.23 Å and 2/3 at 4.51 Å)", "energy_meV_per_magnetic_atom": -8.7}, {"order": "spins opposed in none of the Co–Co pairs at 4.23 Å and all at 4.51 Å (0.4 μB on Co)", "energy_meV_per_magnetic_atom": -1.4}, {"order": "no moments", "energy_meV_per_magnetic_atom": 0}]}, "ground_state": {"method": "r²SCAN", "program": "dft", "energy_above_hull_meV_per_atom": 94}, "notes_on_the_results": {"notes": ["By their coarse meshes of k-points, the list's energies can be several meV off.", "Spins are opposed in 2/3 of the Co–Co pairs at 4.24 Å and in 2/3 at 4.39 Å. The spins form alternating (110) layers, 2.2 Å apart. Only some starts reach its moments, and DFT often gives such a metal moments that the real one lacks, so this one's may not be real.", "This is the lowest state found from 11 collinear starts. The list's distances and energies, per Co, are from rougher runs with fewer k-points, on the structure relaxed from parallel spins. With the two compared states relaxed and with the full k-points, this state lies 11.1 meV per Co below the state without moments. The order that is lowest in the list ends 0.5 meV per Co above this one."]}}